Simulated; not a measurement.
{"material": "amorphous La₃₉Hf₂₅Si₂₄Zr₁₂ oxide", "family": "amorphous high-κ oxides", "design": {"base": "La", "second": "Zr", "second_percent": 12, "third": "Si", "third_percent": 24, "fourth": "Hf", "fourth_percent": 25, "nitrogen": 0}, "nominal_atomic_percent": {"Hf": 8.91, "La": 13.9, "O": 64.35, "Si": 8.56, "Zr": 4.28}, "method": "One cell of this glass, which learned potentials quenched from the melt and DFT then relaxed. One cell's values scatter about the glass's. Springs kept the hot anions from pairing. So fast a quench leaves more disorder than a real glass has, and the composition may really crystallise or unmix. VASP then calculated the cells in r²SCAN+rVV10 at one k-point, without spin. A cell counts as relaxed if no force is over 0.15 eV/Å. A learned potential proposes how the ions follow a strain or a field, and directions in which it slides are pinned. That can leave one cell's modulus a fifth too high. The moduli are Voigt's averages, an upper bound. Neighbours are counted within 1.32 times the cation's usual distance to its three nearest anions, and their means are over the cations. The mean bond length averages each kind of bond's median. The formation energy is from the elements' crystals and molecules, whose runs had their own cutoff and k-meshes, with no correction. The electrons' responses are plain r²SCAN's. The spectrum is of independent electrons on a finer mesh, with the empty bands raised by HSE06's shift. Tauc's line is fitted where α is 30,000 to 200,000 per cm, and no gap is given where it ends well below the cells' lowest transitions. The index is at 633 nm, from ε∞ in a finite field, with that spectrum's dispersion.", "check_against_measurements": {"summary": "Against measurements on dense films and bulk glasses of oxides and oxynitrides, this method's mean error, and its root-mean-square error in a change, were: density 1% low and 5% (45 cases); Young's modulus 18% low and 21% (29 cases); index 1% high and 3% (34 cases); dielectric constant κ 3% low and 37% (76 cases); Tauc gap 13% low and 23% (31 cases, and 1 with no value). Over amorphous materials of all sorts, they were 1% high and 2% for 50 bond lengths, and 1% high and 13% for 53 coordination numbers. No formation energy or thermal conductivity was compared.", "properties": {"density": {"bar": "met", "least_change_taken_as_resolved": "12%"}, "Young's modulus": {"bar": "missed, with an error in a change of 21% (23% among films), against a bar of 11% and 64% for predicting no change", "least_change_taken_as_resolved": "26%"}, "refractive index": {"bar": "missed, with an error in a change of 4.1% among films, against a bar of 3.5% and 19% for predicting no change", "least_change_taken_as_resolved": "7%"}, "dielectric constant κ": {"bar": "missed, with an error in a change of 37% (45% among films), against a bar of 15% and 90% for predicting no change", "least_change_taken_as_resolved": "57%"}, "Tauc gap": {"bar": "missed, with an error in a change of 23%, against a bar of 9% and 39% for predicting no change", "least_change_taken_as_resolved": "26%"}, "mean bond length": {"bar": "missed, with an error in a change of 2.7% among films, against a bar of 2% and 22% for predicting no change", "least_change_taken_as_resolved": "4%"}, "mean coordination number": {"bar": "missed, with an error in a change of 13% (15% among films), against a bar of 10% and 69% for predicting no change", "least_change_taken_as_resolved": "17%"}}}, "known_limit": "In the comparison with measurements, five of nine films with much La or Zr had a calculated κ of 1.6 to 1.8 times the measured one, though two of LaLuO₃ had a third too little. So a rise in κ that comes from adding either may not be real.", "atoms_in_the_cell": {"Hf": 9, "La": 14, "O": 65, "Si": 9, "Zr": 4}, "density_g_per_cm3": 6.201, "youngs_modulus_gpa": 116.319, "mean_coordination": 6.222, "mean_bond_length_angstrom": 2.225, "formation_energy_ev_per_atom": -3.59, "bulk_modulus_gpa": 96.914, "shear_modulus_gpa": 44.739, "failures": [], "structure_from_the_learned_potential": {"cubic_cell_side_angstrom": 11.187, "positions_angstrom": {"Hf": [[4.305, 7.254, 9.331], [5.066, 8.892, 6.772], [5.794, 6.41, 1.385], [8.294, 8.069, 4.486], [1.802, 10.482, 7.212], [10.019, 8.866, 7.24], [7.887, 2.767, 8.092], [8.955, 2.0, 10.95], [8.745, 11.176, 2.506]], "La": [[8.821, 4.125, 2.316], [7.424, 6.233, 7.381], [7.676, 9.81, 9.938], [5.15, 9.486, 3.173], [10.736, 1.5, 4.974], [5.328, 3.738, 10.372], [10.357, 4.965, 9.369], [0.593, 9.311, 3.871], [1.036, 2.398, 1.069], [0.839, 4.889, 4.316], [2.383, 6.639, 1.228], [4.193, 3.409, 2.927], [4.376, 4.639, 6.646], [3.664, 10.513, 10.3]], "O": [[1.827, 7.201, 3.683], [9.184, 1.421, 6.868], [2.19, 6.421, 6.158], [4.346, 5.045, 1.132], [10.107, 9.735, 9.307], [10.678, 0.003, 3.017], [5.018, 6.895, 7.42], [7.567, 9.696, 3.301], [9.397, 9.646, 5.28], [5.902, 10.545, 5.729], [6.353, 4.722, 2.862], [8.85, 4.43, 7.563], [6.641, 1.486, 6.908], [9.724, 6.935, 0.573], [1.315, 3.201, 5.907], [5.389, 9.039, 8.868], [7.472, 0.341, 0.639], [10.544, 3.392, 3.703], [1.277, 5.337, 10.57], [5.605, 6.346, 10.448], [5.024, 10.785, 1.178], [8.444, 5.867, 4.089], [8.936, 1.901, 1.807], [2.189, 1.716, 3.046], [0.943, 8.74, 6.245], [3.903, 8.249, 5.111], [1.741, 0.14, 5.164], [2.608, 10.134, 3.041], [3.443, 2.424, 7.393], [7.576, 3.167, 10.125], [10.16, 3.637, 0.336], [1.115, 1.317, 7.774], [9.527, 9.681, 0.904], [6.174, 4.008, 8.082], [2.78, 3.125, 10.617], [10.915, 10.706, 6.957], [3.677, 5.517, 4.36], [4.242, 0.541, 4.207], [1.429, 3.886, 8.42], [8.42, 0.901, 4.304], [10.667, 0.805, 10.761], [2.834, 8.36, 7.813], [6.295, 5.32, 5.493], [1.848, 0.062, 0.444], [6.487, 7.191, 3.37], [8.343, 0.777, 9.3], [1.778, 4.423, 2.341], [5.402, 1.006, 10.246], [0.289, 7.142, 8.073], [8.494, 6.759, 9.533], [4.368, 7.701, 1.874], [9.957, 2.653, 9.076], [3.793, 10.772, 7.176], [3.523, 5.246, 9.121], [8.213, 9.776, 7.591], [9.273, 7.307, 6.237], [7.631, 5.441, 0.653], [3.113, 8.166, 10.614], [5.643, 2.289, 1.322], [9.892, 7.994, 3.008], [1.468, 10.3, 9.178], [0.537, 8.51, 1.183], [6.753, 8.182, 5.844], [7.251, 7.969, 0.487], [4.77, 2.923, 5.124]], "Si": [[6.81, 5.719, 4.057], [2.687, 0.37, 3.793], [1.57, 7.537, 7.204], [3.04, 6.937, 4.74], [5.887, 0.856, 0.613], [8.19, 6.775, 11.117], [10.118, 8.251, 1.434], [2.283, 4.395, 9.756], [1.841, 2.689, 7.349]], "Zr": [[7.857, 11.113, 6.006], [0.367, 10.168, 10.937], [10.286, 0.672, 8.535], [4.8, 1.2, 6.14]]}}, "structure_relaxed_by_dft": {"cubic_cell_side_angstrom": 11.173, "positions_angstrom": {"Hf": [[4.308, 7.251, 9.323], [5.07, 8.888, 6.772], [5.782, 6.405, 1.393], [8.294, 8.056, 4.479], [1.803, 10.475, 7.186], [10.013, 8.846, 7.247], [7.866, 2.75, 8.081], [8.954, 1.993, 10.93], [8.739, 11.158, 2.499]], "La": [[8.784, 4.105, 2.31], [7.427, 6.219, 7.368], [7.659, 9.81, 9.93], [5.138, 9.479, 3.178], [10.719, 1.496, 4.969], [5.329, 3.747, 10.364], [10.335, 4.951, 9.387], [0.591, 9.299, 3.877], [1.026, 2.419, 1.076], [0.826, 4.89, 4.31], [2.379, 6.643, 1.228], [4.173, 3.412, 2.932], [4.362, 4.645, 6.636], [3.663, 10.519, 10.261]], "O": [[1.814, 7.193, 3.693], [9.176, 1.409, 6.854], [2.201, 6.401, 6.168], [4.329, 5.053, 1.133], [10.093, 9.711, 9.294], [10.669, 0.001, 3.018], [5.031, 6.887, 7.413], [7.558, 9.69, 3.315], [9.403, 9.626, 5.28], [5.883, 10.533, 5.718], [6.337, 4.723, 2.854], [8.844, 4.413, 7.562], [6.637, 1.472, 6.901], [9.696, 6.915, 0.576], [1.329, 3.217, 5.882], [5.397, 9.03, 8.877], [7.472, 0.36, 0.631], [10.518, 3.392, 3.687], [1.274, 5.316, 10.576], [5.6, 6.329, 10.439], [5.035, 10.756, 1.161], [8.438, 5.859, 4.077], [8.947, 1.893, 1.805], [2.183, 1.722, 3.039], [0.952, 8.716, 6.252], [3.896, 8.252, 5.114], [1.737, 0.137, 5.154], [2.593, 10.119, 3.027], [3.437, 2.425, 7.385], [7.57, 3.165, 10.107], [10.139, 3.644, 0.339], [1.094, 1.32, 7.725], [9.502, 9.665, 0.913], [6.156, 3.991, 8.067], [2.786, 3.108, 10.594], [10.903, 10.68, 6.941], [3.695, 5.523, 4.353], [4.237, 0.543, 4.196], [1.415, 3.881, 8.409], [8.412, 0.896, 4.296], [10.637, 0.788, 10.755], [2.849, 8.336, 7.823], [6.3, 5.3, 5.492], [1.845, 0.08, 0.428], [6.475, 7.189, 3.37], [8.323, 0.79, 9.269], [1.785, 4.425, 2.341], [5.405, 1.014, 10.218], [0.289, 7.124, 8.084], [8.48, 6.779, 9.508], [4.364, 7.701, 1.873], [9.957, 2.644, 9.075], [3.794, 10.756, 7.194], [3.511, 5.252, 9.108], [8.196, 9.746, 7.584], [9.266, 7.295, 6.225], [7.609, 5.425, 0.635], [3.111, 8.163, 10.6], [5.628, 2.285, 1.329], [9.889, 7.975, 3.011], [1.457, 10.31, 9.15], [0.54, 8.487, 1.174], [6.755, 8.184, 5.833], [7.225, 7.967, 0.482], [4.764, 2.925, 5.123]], "Si": [[6.801, 5.714, 4.054], [2.681, 0.371, 3.78], [1.577, 7.519, 7.219], [3.036, 6.933, 4.746], [5.881, 0.858, 0.603], [8.162, 6.77, 11.093], [10.107, 8.234, 1.432], [2.28, 4.384, 9.741], [1.834, 2.693, 7.33]], "Zr": [[7.844, 11.077, 5.99], [0.378, 10.153, 10.92], [10.277, 0.663, 8.518], [4.797, 1.202, 6.134]]}}, "run_times": ["melt and quench on the learned potential PET-MAD-S 1.6 (with VASP's single points, to correct its pressure), 6 runs (101 atoms): 7,155 to 10,515 s each on 4 vCPUs (AMD EPYC).", "r²SCAN+rVV10 relaxation in VASP, 6 runs (101 atoms): 324 to 1,004 s each on 16 vCPUs (AMD EPYC, Intel Xeon).", "r²SCAN response to a field in VASP, 4 runs (101 atoms): 1,954 to 3,930 s each on 16 vCPUs (AMD EPYC, Intel Xeon).", "r²SCAN+rVV10 force constants in VASP, 4 runs (101 atoms): 825 to 1,465 s each on 16 vCPUs (AMD EPYC, Intel Xeon).", "r²SCAN+rVV10 elastic constants in VASP, 6 runs (101 atoms): 1,250 to 3,007 s each on 16 vCPUs (AMD EPYC, Intel Xeon).", "HSE06 levels in VASP, 4 runs (101 atoms): 216 to 500 s each on 16 vCPUs (AMD EPYC).", "r²SCAN optical spectrum in VASP, 4 runs (101 atoms): 936 to 1,452 s each on 16 vCPUs (AMD EPYC)."]}